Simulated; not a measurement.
{"formula": "Na2SrCoO4", "space_group": "I-4", "property": "refractive index and optical absorption", "method": {"name": "r²SCAN+U by independent particles, moved to HSE06's gap, without excitons, local fields, phonons or spin–orbit coupling", "program": "dft", "known_error": "We have no test on magnets, and in our tests on 54 other crystals with direct gaps over 1.2 eV, it missed the refractive index measured below the gap by 3% on average."}, "notes": ["In a magnet one shift for all transitions is crude, and those within an ion's own shell, which colour many such crystals, are missing.", "The onsets share the error of HSE06's gap. In our tests on 44 magnetic insulators of 3d metals, HSE06 missed the measured gap, mostly an edge of absorption, by 0.7 eV on average, and was usually too wide.", "The remaining notes are on the crystal's structure and ground state.", "In our tests on oxides, the gap in r²SCAN with a U missed measured ones by 0.5 eV on average, and was about as often too wide as too narrow.", "r²SCAN+U can choose the wrong magnetic order, or give one to a crystal that really has none."], "values": {"refractive_index_at_long_wavelengths": 2.01, "electronic_permittivity": 4.04, "refractive_index_at_589_nm": 2.15, "refractive_index_at_589_nm_by_polarisation": {"across c": 2.33, "along c": 1.75}, "birefringence_at_long_wavelengths": 0.444, "birefringence_at_589_nm": 0.579, "abbe_number": null, "onset_of_direct_absorption_at_1_per_μm_eV": 2.75, "onset_above_band_gap_eV": 0.05, "onset_of_direct_absorption_at_10_per_μm_eV": 3.16, "direct_absorption_at_589_nm_per_μm": 0, "efficiency_of_an_ideal_solar_cell_0.5_μm_thick_by_direct_absorption_percent": 5.5}, "structure": {"cell": {"a": 5.674, "c": 6.633}, "sites": [["Na", "2a", 0, 0, 0], ["Na", "2c", 0, 0.5, 0.25], ["Sr", "2b", 0, 0, 0.5], ["Co", "2d", 0, 0.5, 0.75], ["O", "8g", 0.2025, 0.2662, 0.795]], "relaxed_in": "r²SCAN+U (U = 2.3 eV on Co)", "starting_structure": "a calculated one from the Alexandria database"}, "ground_state": {"method": "r²SCAN+U", "program": "dft", "energy_above_hull_meV_per_atom": 54, "magnetic_order": "antiferromagnetic"}, "notes_on_the_results": {"notes": ["Every transition is moved up by 1.30 eV, which makes the least direct gap 2.70 eV, as in HSE06. That is also its band gap, to within 0.02 eV.", "The transition across r²SCAN+U's least direct gap is forbidden or nearly so: its Kane energy 2|p|²/m is under 0.01 eV. The first transition at that point whose mean Kane energy is 1 eV or more lies 2.76 eV higher.", "The polarisations' onsets lie close together: their spread, from where one reaches 1 per μm to where all do, is 0.07 eV.", "Up to 10 eV, the mean ε₂, smoothed by 0.1 eV, has peaks of 4.8 at 3.4 eV, 4.4 at 5.5 eV and 3.2 at 7.1 eV.", "The mean index rises by 0.1615 from 656 to 486 nm, for an Abbe number of 7.1, which doesn't count, since the crystal absorbs at or near those wavelengths.", "Sunlight (AM1.5G) offers 4.1 mA/cm² above the band gap of 2.69 eV, of which a film 500 nm thick on a mirror, with no reflection at its front, absorbs 2.5. With only the radiative loss of a perfect absorber with that gap, a film's efficiency would be 5.5%."]}, "run_times": {"this_property": ["HSE06 single point with band energies (32 atoms, 16 k-points, bands at 2 k-points, spin-polarised): 1.9 min on 16 vCPUs (Intel Xeon).", "r²SCAN+U single point with independent-particle optics (32 atoms, 128 k-points, 271 bands, k·p interpolation between the k-points, spin-polarised): 4.0 min on 16 vCPUs (Intel Xeon).", "r²SCAN+U single point with independent-particle optics (32 atoms, 128 k-points, 1 k-point for the optics, 81 empty bands, spin-polarised): 1.7 min on 16 vCPUs (Intel Xeon).", "Together these used 2.0 vCPU-hours."]}}